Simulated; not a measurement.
{"formula": "Li2CuPa2S6", "space_group": "C2/m", "property": "band gap", "method": {"name": "HSE06, without phonons or spin–orbit coupling", "program": "dft", "known_error": "We have no test on such magnets, and in our tests on four magnetic dioxides of actinides HSE06 missed the measured gap by 0.3 eV on average."}, "notes": ["Whether the gap is direct is judged in the zone of the magnetic cell, which is twice as large as the crystal's primitive cell and folds its bands.", "HSE06 with spin–orbit coupling isn't set up here for magnets.", "Spin–orbit coupling, which is left out, splits a partly filled f shell, and may change this gap markedly.", "The remaining notes are on the crystal's structure and ground state.", "Few compounds of Pa have been made, so a missing competing phase is likelier than usual.", "A partly filled 5f shell has several states in r²SCAN, and a calculation can end in one that is up to 0.1 eV per atom above the lowest, with another gap and another ranking of the magnetic orders.", "r²SCAN puts the filled 5f levels of protactinium too high and the empty ones too low, so the real gap may be much wider than r²SCAN's.", "The ground state's two gaps alone don't show whether spin–orbit coupling has inverted the bands.", "r²SCAN can choose the wrong magnetic order, or give one to a crystal that really has none."], "caution": "The crystal's structure or ground state is in some doubt; see the notes after the results.", "values": {"band_gap_eV": 1.3, "gap_type": "indirect, but nearly direct", "least_direct_gap_eV": 1.32, "band_gap_with_spin_orbit_eV": null, "sizes_of_the_largest_moments_within_atomic_spheres_μB": {"Pa": 0.41}}, "structure": {"cell": {"a": 6.522, "b": 12.21, "c": 6.413, "beta": 107.08}, "sites": [["Li", "4g", 0, 0.1608, 0], ["Cu", "2c", 0, 0, 0.5], ["Pa", "4h", 0, 0.3442, 0.5], ["S", "4i", 0.2192, 0, 0.2801], ["S", "8j", 0.2477, 0.1884, 0.7482]], "relaxed_in": "r²SCAN", "starting_structure": "a calculated one from the Alexandria database"}, "ground_state": {"method": "r²SCAN", "program": "dft", "energy_above_hull_meV_per_atom": 82, "band_gap_eV": 0.55, "band_gap_with_spin_orbit_eV": 0.37, "magnetic_order": "antiferromagnetic"}, "notes_on_the_results": {"notes": ["The remaining notes are on the crystal's structure and ground state.", "The ground state's moments on protactinium are the spins alone, without the orbital moments that spin–orbit coupling brings. The real moments on protactinium, and their order, may be quite different, or they may vanish.", "Against the structure on which the magnetic orders were first compared, the lowest one's relaxation strains the crystal by up to 2.0% and shifts atoms by up to 0.09 Å."]}, "run_times": {"this_property": ["HSE06 single point with band energies (22 atoms, 16 k-points, bands at 2 k-points, spin-polarised): 6.0 min on 16 vCPUs (Intel Xeon).", "PBEsol+U single point (22 atoms, 9 k-points, spin-polarised): 31 s on 4 vCPUs (Intel Xeon).", "HSE06 single point (22 atoms, 16 k-points, spin-polarised): 8.8 min on 16 vCPUs (Intel Xeon).", "Together these used 4.0 vCPU-hours."]}}